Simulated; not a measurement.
{"material": "amorphous Fe₈₉Ta₁₁", "nominal_atomic_percent": {"Fe": 89.0, "Ta": 11.0}, "how_its_cells_were_made": "The learned potential PET-OMat-S 1.0 cooled 4 melts of about 100 atoms (starting temperature 1600 to 2200 K) at 13 to 120 K/ps, with its pressure corrected to DFT's, to 45% of their starting temperature, and then to 300 K in a few ps. VASP, in r²SCAN at one k-point, with collinear spin from a ferromagnetic start, then relaxed each glass's atoms and volume at 0 K. So fast a quench leaves more disorder than a real glass has, and the composition may really crystallise or unmix.", "cell": "Number 1 of 3. One cell's values scatter about the glass's.", "atoms_in_the_cell": {"Fe": 92, "Ta": 12}, "structure": {"method": "A learned potential's quench, relaxed in r²SCAN by VASP.", "cubic_cell_side_angstrom": 10.963, "positions_angstrom": {"Fe": [[4.5, 4.04, 2.03], [9.92, 1.05, 1.3], [10.55, 4.86, 6.6], [2.12, 0.97, 0.2], [3.08, 1.95, 2.4], [2.64, 10.17, 6.24], [6.01, 10.18, 1.45], [10.47, 1.25, 8.23], [7.62, 5.09, 10.45], [8.92, 10.46, 8.65], [9.1, 8.54, 6.94], [5.61, 6.1, 0.79], [5.91, 2.46, 6.34], [1.21, 6.42, 4.33], [4.83, 9.1, 6.22], [2.37, 4.63, 9.48], [5.23, 8.77, 8.57], [1.92, 0.39, 8.65], [1.84, 4.03, 5.56], [5.44, 1.94, 8.58], [1.25, 6.99, 1.69], [8.78, 6.37, 8.83], [8.96, 1.42, 10.07], [3.65, 5.52, 5.02], [6.61, 3.06, 3.92], [3.64, 6.75, 2.95], [6.03, 5.02, 5.7], [4.58, 6.73, 7.1], [5.95, 7.81, 2.42], [10.9, 7.13, 7.69], [8.12, 8.58, 2.2], [3.22, 2.25, 9.24], [5.92, 5.45, 3.3], [5.98, 8.49, 10.76], [9.51, 10.91, 6.26], [0.64, 8.35, 5.87], [7.61, 8.61, 8.94], [8.11, 3.42, 5.91], [3.57, 10.64, 1.73], [1.27, 0.26, 2.32], [3.18, 5.68, 0.68], [8.18, 5.71, 6.65], [4.03, 4.09, 7.36], [7.69, 7.21, 4.31], [9.88, 6.68, 5.31], [4.41, 10.92, 7.8], [0.5, 2.67, 1.99], [1.42, 2.06, 4.25], [7.75, 1.06, 5.0], [0.23, 9.85, 7.75], [10.12, 2.31, 6.07], [7.45, 1.42, 1.06], [4.0, 10.41, 10.14], [3.91, 6.62, 9.45], [0.49, 2.57, 10.21], [3.06, 0.32, 4.18], [2.09, 8.82, 3.01], [6.73, 9.57, 4.35], [10.88, 10.91, 10.29], [0.95, 0.8, 6.26], [6.8, 3.77, 1.47], [8.17, 10.94, 2.79], [7.08, 2.77, 10.06], [0.85, 4.79, 0.49], [6.28, 6.48, 9.03], [0.02, 5.26, 9.24], [3.26, 1.74, 6.65], [8.02, 5.99, 1.96], [6.82, 7.7, 6.7], [2.96, 7.87, 5.32], [8.38, 4.92, 4.09], [6.95, 10.32, 7.0], [10.13, 7.36, 3.09], [8.8, 2.65, 3.03], [10.41, 5.1, 2.47], [5.16, 0.39, 5.39], [9.24, 9.32, 4.45], [4.42, 9.36, 3.6], [1.67, 9.47, 0.11], [8.4, 10.09, 0.21], [1.56, 6.99, 10.14], [6.6, 0.01, 9.71], [2.72, 3.27, 0.49], [10.69, 3.83, 4.34], [10.21, 0.92, 3.85], [0.7, 10.16, 4.41], [5.54, 1.04, 3.02], [6.65, 4.18, 7.98], [10.07, 6.44, 0.49], [7.99, 7.42, 0.06], [5.31, 7.3, 4.76], [7.84, 1.57, 7.68]], "Ta": [[10.32, 8.41, 9.77], [2.56, 8.67, 8.33], [4.92, 4.24, 10.09], [3.71, 8.24, 0.85], [9.22, 3.61, 8.48], [10.5, 9.51, 1.86], [2.05, 6.0, 7.22], [9.33, 3.64, 0.57], [4.88, 1.62, 0.42], [1.24, 3.1, 7.77], [4.11, 3.02, 4.58], [2.08, 4.46, 2.88]]}}, "density": {"method": "The volume that VASP's r²SCAN gave after the learned potential's quench.", "known_error": "Against 31 measured amorphous metals it was 3% high on average, and its root-mean-square error in a change was 9%.", "g_per_cm3": 9.21}}